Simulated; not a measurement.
{"formula": "Zr2CuAu", "space_group": "Pmma", "property": "plasma frequency and Fermi velocity", "method": {"name": "r²SCAN", "program": "The DFT code and BoltzTraP2 26.3.1", "known_error": "In our tests on 28 metals, its plasma frequencies missed the measured ones by 13% in the median and were mostly too high, most of all in the magnets Fe and FeSn, at 1.7 and 2.6 times the measured."}, "notes": ["BoltzTraP2 interpolated the bands from 618 irreducible k-points. The sums over the Fermi surface are at 300 K, without spin–orbit coupling. The plasma frequency is Drude's, unscreened. All electrons are taken to have one mean free path λ, which isn't calculated. Correlations that make electrons heavier are left out."], "values": {"plasma_frequency_eV": 4.21, "rms_fermi_velocity_1e5_m_per_s": 4.85, "resistivity_times_mean_free_path_1e-16_ohm_m2": 14.3, "lowest_plasma_frequency_eV": 3.85, "highest_plasma_frequency_eV": 4.44, "resistivity_times_mean_free_path_along_best_axis_1e-16_ohm_m2": 13.3, "resistivity_times_mean_free_path_along_worst_axis_1e-16_ohm_m2": 16.8}, "structure": {"cell": {"a": 4.886, "b": 4.833, "c": 6.362}, "sites": [["Zr", "2e", 0.25, 0, 0.1526], ["Zr", "2f", 0.25, 0.5, 0.8448], ["Cu", "2e", 0.25, 0, 0.6104], ["Au", "2f", 0.25, 0.5, 0.3837]], "relaxed_in": "r²SCAN", "starting_structure": "a calculated one from the Open Quantum Materials Database"}, "ground_state": {"method": "r²SCAN", "program": "dft", "energy_above_hull_meV_per_atom": 45, "magnetic_order": "none"}, "notes_on_the_results": {"notes": ["The plasma frequency is 4.44 eV along a, 4.32 along b and 3.85 along c, with a root mean square of 4.21. On their own k-mesh, these sums have 0.54 states per eV and atom at the Fermi level.", "The resistivity times λ is 13.3 × 10⁻¹⁶ Ω m² along b, 13.3 along a and 16.8 along c, with a harmonic mean of 14.3."]}, "run_times": {"this_property": ["r²SCAN single point with band energies (8 atoms, 294 k-points, bands at 96 k-points): 32 s on 4 vCPUs (Intel Xeon).", "r²SCAN single point with band energies, 4 runs (8 atoms, 294 k-points): from 15 s (bands at 244 k-points) to 25 s (bands at 320 k-points) on 16 vCPUs (Intel Xeon), summing to 85 s.", "BoltzTraP2, band interpolation and Boltzmann transport, 3 runs (8 atoms, 4 bands): from 4 s (96 irreducible k-points) to 6 s (618 irreducible k-points) on 4 vCPUs (AMD EPYC), summing to 14 s.", "Together these used 26 vCPU-minutes."]}}